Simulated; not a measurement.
{"formula": "Y2RuAl3", "space_group": "P6_3/mmc", "property": "Mössbauer parameters", "of": {"nucleus": "99Ru"}, "method": {"name": "r²SCAN", "program": "dft", "known_error": "In our tests its isomer shifts missed 11 measured ones by 0.06 mm/s on average, of a range of 1.9."}, "notes": ["The parameters are for atoms at rest. Velocities are for the γ ray of 89.4 keV. The coupling is eQVzz, for the excited level's tabulated quadrupole moment Q of +231 mb (Stone, IAEA, INDC(NDS)-0833, 2021).", "The isomer shift is against Ru metal, from the density at the nucleus by a straight line that is fitted to the measured shifts of 11 sites. Four of those are complex ions, which we calculated in salts of our own choice. We haven't compared this nucleus's calculated couplings with measured ones."], "caution": "Some of these results are doubtful; see the notes after them.", "values": {"sites": {"Ru": {"isomer_shift_mm_per_s": -0.27, "quadrupole_coupling_mm_per_s": 0.09, "Vzz_1e21_V_per_m2": 1.2, "asymmetry": 0, "Vzz_axis": "along c"}}}, "structure": {"cell": {"a": 5.502, "c": 8.778}, "sites": [["Y", "4f", "1/3", "2/3", 0.0541], ["Ru", "2a", 0, 0, 0], ["Al", "6h", 0.8384, 0.6768, 0.25]], "relaxed_in": "r²SCAN", "starting_structure": "a calculated one from the Alexandria database"}, "ground_state": {"method": "r²SCAN", "program": "dft", "energy_above_hull_meV_per_atom": 0, "magnetic_order": "none"}, "notes_on_the_results": {"notes": ["At Ru, a coarser mesh of k-points changes the quadrupole coupling by 0.01 mm/s.", "By Löwdin's projections, Ru's d orbitals hold 7.51 electrons, and dxy + dx²−y² − (dxz + dyz)/2 − dz² is +0.11, with z along the axis of Vzz. These counts move charge from anions to cations, so they compare only between sites with like neighbours, and to about 0.03 electron. A positive imbalance makes Vzz more positive, but uneven p orbitals, which aren't counted, often outweigh it."]}, "run_times": {"this_property": ["r²SCAN single point with electric field gradients (12 atoms, 1,152 k-points): 8 s on 16 vCPUs (AMD EPYC).", "r²SCAN single point with electric field gradients (12 atoms, 486 k-points): 16 s on 4 vCPUs (AMD EPYC).", "r²SCAN single point (12 atoms, 486 k-points): 22 s on 4 vCPUs (AMD EPYC).", "Together these used 4.7 vCPU-minutes."]}}